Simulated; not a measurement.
{"formula": "Ti3NTe", "space_group": "Cmcm", "property": "relaxed structure and formation energy", "method": {"name": "r²SCAN", "program": "dft", "known_error": "On compounds other than oxides and halides in our tests, it missed measured formation enthalpies by 0.06 eV per atom and volumes by 1.6% on average. Its competing phases and elements may have used any of our builds. Put on one zero, their energies agreed within 0.13 meV per atom in nine of ten, but about one magnetic run in fifty ended in another state."}, "notes": ["A learned potential took the relaxation's first steps, and DFT finished it. No distortion of lower symmetry was looked for, except any that an order of spins or orbitals brings, so the crystal may be unstable against one.", "The values with spin–orbit coupling rest on a further run, with no atom moved and the spins started along c. All the others leave it out.", "The hull is built from a list of measured and predicted phases of these elements, in the same method. Most of those were relaxed by a learned potential and then loosely by DFT, which in a few left the potential's cell as it was.", "In our tests the cohesive energies of 22 transition metals missed by 0.4 eV per atom on average, and a compound carries its elements' errors in proportion.", "The states at the Fermi level are averaged over about 0.1 eV.", "A label such as Ti1 counts that element's sites, in the structure's order.", "The formation energy is relative to ω-Ti (lower in r²SCAN than its usual form), N₂ molecules and trigonal Te.", "Our list of phases has no other structure of this formula, so none was compared."], "caution": "Some of these results are doubtful; see the notes after them.", "values": {"formation_energy_eV_per_atom": -1.091, "energy_above_hull_meV_per_atom": 120, "cohesive_energy_eV_per_atom": 5.31, "band_gap_eV": 0.0, "states_at_fermi_level_per_eV_per_atom": 0.77, "unenhanced_sommerfeld_coefficient_mJ_per_K2_per_mol_of_atoms": 1.8, "density_g_per_cm3": 6.3, "volume_Å3_per_atom": 15.03, "magnetic_order": "ferromagnetic", "kind_of_order_is_decided_in_this_method": false, "net_moment_μB_per_formula_unit": 0.36, "formation_energy_with_spin_orbit_eV_per_atom": -1.087, "band_gap_with_spin_orbit_eV": 0.0, "states_at_fermi_level_with_spin_orbit_per_eV_per_atom": 0.77, "dimensions_of_bonding": 3, "is_polar": false, "nearest_neighbours_Å": {"Ti–N": 2.05, "Ti–Te": 2.8}, "neighbours": {"Ti1": "2 N at 2.05 Å (156° apart), 3 Te (2 at 2.83 and 1 at 3.29 Å) and 10 Ti (4 at 2.88, 4 at 3.05 and 2 at 3.37 Å)", "Ti2": "2 N at 2.14 Å (103° apart), 8 Ti at 2.66 to 3.37 Å and 3 Te (1 at 2.80 and 2 at 2.82 Å)", "N": "6 Ti (2 at 2.05 and 4 at 2.14 Å)", "Te": "9 Ti (8 at 2.80 to 2.83 and 1 at 3.29 Å)"}, "lowest_mixture_of_other_formulas": [{"formula": "Ti5Te4", "space_group": "I4/m", "share_of_atoms": 0.45, "formation_energy_eV_per_atom": -0.788, "structure_is_from": "the Materials Project"}, {"formula": "Ti2N", "space_group": "P4_2/mnm", "share_of_atoms": 0.412, "formation_energy_eV_per_atom": -1.458, "structure_is_from": "the Materials Project"}, {"formula": "Ti6N5", "space_group": "C2/m", "share_of_atoms": 0.138, "formation_energy_eV_per_atom": -1.854, "structure_is_from": "Alexandria"}], "energy_above_that_mixture_meV_per_atom": 120}, "structure": {"cell": {"a": 3.366, "b": 11.129, "c": 8.025}, "sites": [["Ti", "4c", 0, 0.0379, 0.25], ["Ti", "8f", 0, 0.3861, 0.0495], ["N", "4a", 0, 0, 0], ["Te", "4c", 0, 0.7424, 0.25]], "relaxed_in": "r²SCAN", "before_relaxation": {"source": "a calculated one from the Alexandria database", "space_group": "Cmcm", "cell": {"a": 3.351, "b": 11.214, "c": 8.086}, "sites": [["Ti", "4c", 0, 0.0374, 0.25], ["Ti", "8f", 0, 0.3857, 0.0483], ["N", "4a", 0, 0, 0], ["Te", "4c", 0, 0.7424, 0.25]]}}, "notes_on_the_results": {"notes": ["Through its 2 N and 3 Te, Ti1 shares edges with 10 Ti, and corners with 14 Ti (Ti–Te/N–Ti 73 to 180°). Through its 2 N and 3 Te, Ti2 shares edges with 11 Ti, and corners with 12 Ti (Ti–N/Te–Ti 111 to 180°).", "The magnetic order is undecided, since the lowest states are too close to rank with confidence. DFT often gives a metal weak moments that the real one lacks, so this one's may not be real."]}, "run_times": {"relaxation_and_ground_state": ["The learned potential PET-MAD, first guess at the structure, which DFT may not use (10 atoms): 14 s on 4 vCPUs (AMD EPYC).", "r²SCAN single point, 7 runs (10 atoms): from 13 s (288 k-points, light settings) to 56 s (288 k-points, spin-polarised, light settings) on 4 vCPUs (Intel Xeon), summing to 3.2 min.", "r²SCAN single point, 4 runs (spin-polarised): from 11 s (10 atoms, 600 k-points) to 17 s (10 atoms, 288 k-points, light settings) on 16 vCPUs, summing to 57 s.", "r²SCAN relaxation, 2 runs (10 atoms): 15 s (288 k-points, 7 steps) and 38 s (600 k-points, spin-polarised, 5 steps) on 16 vCPUs (Intel Xeon).", "r²SCAN single point with band energies (10 atoms, 600 k-points, bands at 238 k-points, spin-polarised): 32 s on 16 vCPUs (Intel Xeon).", "r²SCAN single point with density of states (10 atoms, 144 k-points, 1,152-point k-mesh for the density of states, spin-polarised): 16 s on 16 vCPUs (Intel Xeon).", "r²SCAN+SOC single point with density of states (10 atoms, 144 k-points, 1,152-point k-mesh for the density of states): 42 s on 16 vCPUs (Intel Xeon).", "Together these used 67 vCPU-minutes."]}}